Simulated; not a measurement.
{"formula": "Sr3Ag4Sn2", "space_group": "C2/m", "property": "Bader charges", "method": {"name": "r²SCAN, with Bader's analysis of the density", "program": "our DFT code", "known_error": "In our tests on over 100 crystals, our DFT code's and VASP's mean charges of an element differed by 0.01 e in the median, and by about 0.3 e at most, in perchlorates, where our DFT code's match a calculation with all the electrons."}, "notes": ["Sites are numbered by element in the order of the structure's list, and are given only where an element's atoms differ by 0.05 e or more.", "A Bader charge is not an oxidation state: in a salt it's usually smaller, and in an alloy it also counts how the atoms share the space.", "Our own script averages the atoms' charges, and gives any maximum of the density on a bond between two like atoms of a non-metal or metalloid to those atoms.", "Electrons between the atoms, as in an electride, count as an atom's unless the density has a maximum there.", "The values leave out spin–orbit coupling."], "structure": {"cell": {"a": 11.594, "b": 4.874, "c": 9.373, "beta": 110.79}, "sites": [["Sr", "2a", 0, 0, 0], ["Sr", "4i", 0.3544, 0, 0.3113], ["Ag", "4i", 0.0984, 0, 0.4262], ["Ag", "4i", 0.2776, 0, 0.9408], ["Sn", "4i", 0.3549, 0, 0.6882]], "relaxed_in": "r²SCAN", "starting_structure": "a calculated one from the Alexandria database"}, "values": {"mean_charges_e": {"Sr": 1.39, "Ag": -0.71, "Sn": -0.67}, "charges_of_unlike_sites_e": {"Ag1": -0.65, "Ag2": -0.76}, "mean_basin_volumes_Å3": {"Sr": 20.6, "Ag": 29.4, "Sn": 34.1}}, "ground_state": {"method": "r²SCAN", "program": "our DFT code", "energy_above_hull_meV_per_atom": 68, "magnetic_order": "none"}, "run_times": {"this_property": ["Our DFT code, r²SCAN single point with Bader charges (9 atoms, 400 k-points): 15 s on 16 vCPUs (AMD EPYC)."]}}